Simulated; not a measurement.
{"formula": "Ge5As2Te8", "space_group": "C2/m", "property": "electric field gradients and quadrupole couplings", "method": {"name": "r²SCAN+rVV10", "program": "dft", "known_error": "In our tests on 74 crystals, 83 quadrupole couplings of various elements lay typically 10% from the measured ones, and within 25% four times in five, though small ones can be far off."}, "notes": ["The gradients are for atoms at rest. Vzz is the tensor's principal value of largest size. A coupling is the size of eQVzz/h, for the isotope's tabulated quadrupole moment Q (Stone, IAEA, INDC(NDS)-0833, 2021). A site's number counts its element's sites in the structure's order.", "Spin–orbit coupling is left out, which can move the gradients at and beside Te. In our tests it moved some heavy elements' by next to nothing, and Bi's in Bi₂Se₃ by over half."], "caution": "Some of these results are doubtful; see the notes after them.", "values": {"sites": {"Ge1": {"Vzz_1e21_V_per_m2": -2.05, "asymmetry": 0.45, "isotope": "73Ge", "quadrupole_coupling_size_MHz": 9.73, "highest_NQR_line_MHz": 1.6}, "Ge2": {"Vzz_1e21_V_per_m2": -1.41, "asymmetry": 0.52, "isotope": "73Ge", "quadrupole_coupling_size_MHz": 6.67, "highest_NQR_line_MHz": 1.09}, "Ge3": {"Vzz_1e21_V_per_m2": -2.22, "asymmetry": 0.23, "isotope": "73Ge", "quadrupole_coupling_size_MHz": 10.5, "highest_NQR_line_MHz": 1.74}, "As": {"Vzz_1e21_V_per_m2": -3.29, "asymmetry": 0.67, "Vzz_axis": "along b (towards a neighbouring Te)", "isotope": "75As", "quadrupole_coupling_size_MHz": 24.7, "highest_NQR_line_MHz": 13.2}, "Te1": {"Vzz_1e21_V_per_m2": -5.18, "asymmetry": 0.09}, "Te2": {"Vzz_1e21_V_per_m2": -57.7, "asymmetry": 0.34}, "Te3": {"Vzz_1e21_V_per_m2": -20.9, "asymmetry": 0.64}, "Te4": {"Vzz_1e21_V_per_m2": 17.6, "asymmetry": 0.65}, "Te5": {"Vzz_1e21_V_per_m2": -21.8, "asymmetry": 0.92}}}, "structure": {"cell": {"a": 13.066, "b": 5.876, "c": 11.746, "beta": 117.02}, "sites": [["Ge", "2a", 0, 0, 0], ["Ge", "4i", 0.2476, 0, 0.8662], ["Ge", "4i", 0.4829, 0, 0.7366], ["As", "4i", 0.2524, 0, 0.3648], ["Te", "2b", 0, 0.5, 0], ["Te", "2d", 0, 0.5, 0.5], ["Te", "4i", 0.0046, 0, 0.251], ["Te", "4i", 0.2512, 0, 0.1268], ["Te", "4i", 0.2413, 0, 0.6215]], "relaxed_in": "r²SCAN+rVV10", "starting_structure": "a calculated one from the Materials Project"}, "ground_state": {"method": "r²SCAN+rVV10", "program": "dft", "energy_above_hull_meV_per_atom": 76, "magnetic_order": "none"}, "notes_on_the_results": {"notes": ["At As, a coarser mesh of k-points changes the gradient by 17%.", "By Löwdin's projections, As's p orbital along the axis of Vzz holds 1.08 electrons, and the two across it 1.02 each on average. These counts move charge from anions to cations, so they compare only between sites with like neighbours, and to about 0.03 electron. In our tests an imbalance of under 0.2 electron followed the gradient poorly.", "At Ge1, Ge2, Ge3, Te1, Te2, Te3, Te4 and Te5, a coarser mesh of k-points may change the gradient by up to a quarter, or by 0.04 × 10²¹ V/m² where it is small.", "Where the asymmetry is near 1, Vzz's sign and axis say little.", "The remaining notes are on the crystal's structure and ground state.", "Another structure of this formula, one from the Materials Project in space group P-3m1, whose strongest bonds, judged by their lengths, form layers, lies 38 meV per atom below the crystal."]}, "run_times": {"this_property": ["r²SCAN+rVV10 single point with electric field gradients, 2 runs (15 atoms): 19 s (240 k-points) and 22 s (480 k-points) on 16 vCPUs (AMD EPYC).", "r²SCAN+rVV10 single point (15 atoms, 240 k-points): 37 s on 16 vCPUs (AMD EPYC).", "Together these used 21 vCPU-minutes."]}}